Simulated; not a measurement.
{"formula": "Ba3Au", "space_group": "P4/mmm", "property": "Mössbauer parameters", "of": {"nucleus": "197Au"}, "method": {"name": "r²SCAN", "program": "dft", "known_error": "Those of linear gold(I) were 11 to 38% too small, and those of square-planar gold(III) up to 1.9 mm/s off, most of all where the measured one is near zero. These runs use the DFT code's usual PAW data, as the ground state did."}, "notes": ["The hyperfine field rests on the calculated magnetic order, leaves out its orbital and dipolar parts, which can be as large, and isn't given as a value. It has hardly been tested at this nucleus, and may be several times off.", "Spin–orbit coupling is left out, which can move the gradients at and beside Au. In our tests it moved some heavy elements' by next to nothing, and Bi's in Bi₂Se₃ by over half.", "The gradients are those of the magnetic state, whose order, uneven filling of the orbitals or slight distortion can give a site a gradient or an asymmetry that the structure's symmetry forbids.", "The line was fitted to shifts from −1.47 to +2.45 mm/s, so one outside that range may be further off."], "caution": "The crystal's structure or ground state is in some doubt; see the notes after the results.", "values": {"sites": {"Au": {"isomer_shift_mm_per_s": null, "quadrupole_splitting_mm_per_s": -0.15, "Vzz_1e21_V_per_m2": -1.38, "asymmetry": 0, "Vzz_axis": "along c", "contact_hyperfine_field_T": null}}}, "structure": {"cell": {"a": 4.114, "c": 11.185}, "sites": [["Ba", "1a", 0, 0, 0], ["Ba", "2h", 0.5, 0.5, 0.3336], ["Au", "1b", 0, 0, 0.5]], "relaxed_in": "r²SCAN", "starting_structure": "a calculated one from the Alexandria database"}, "ground_state": {"method": "r²SCAN", "program": "dft", "energy_above_hull_meV_per_atom": 41, "magnetic_order": "ferromagnetic"}, "notes_on_the_results": {"notes": ["The parameters are for atoms at rest. Velocities are for the γ ray of 77.3 keV. The splitting has the sign of eQVzz, for the ground level's tabulated quadrupole moment Q of +547 mb (Stone, IAEA, INDC(NDS)-0833, 2021).", "At Au the isomer shift comes out as +7.05 mm/s.", "At Au the calculation gives a contact hyperfine field of size 43.6 T.", "The isomer shift is against a source in Pt, from the density at the nucleus by a straight line that is fitted to the measured shifts of 12 sites. It misses those by nearly a fifth of their range, so the shift isn't given as a value.", "The remaining notes are on the crystal's structure and ground state.", "The crystal lies 41 meV per atom above another structure of this formula, one from our own calculations in space group P6_322.", "DFT often gives a metal weak moments that the real one lacks, so this one's may not be real."]}, "run_times": {"this_property": ["r²SCAN single point with electric field gradients (4 atoms, 5,054 k-points, spin-polarised): 42 s on 16 vCPUs (AMD EPYC).", "r²SCAN single point with electric field gradients on a coarser k-mesh as a check (4 atoms, 1,960 k-points, spin-polarised): 6.0 min on 4 vCPUs (Intel Xeon).", "Together these used 35 vCPU-minutes."]}}